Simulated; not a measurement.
{"formula": "Ag2TiTeO6", "space_group": "R3", "property": "lattice thermal conductivity", "of": {"temperature_K": 300}, "method": {"name": "the phonons' Boltzmann equation with three-phonon, four-phonon and isotope scattering, and wave-like tunnelling between branches, on forces from r²SCAN", "program": "The DFT code, phono3py 4.13 and FourPhonon 1.3, with our own scripts for the force constants", "known_error": "In our test of r²SCAN near 300 K on 44 crystals that are bonded in three dimensions, it lay typically 13% above single crystals' measured values and 50% above polycrystals', and one in ten was off by a factor of 2."}, "notes": ["The crystal is taken as perfectly ordered, and any mixing of its elements on one kind of site, as in a solid solution, would usually lower the conductivity, and greatly if their masses differ widely.", "The conductivity is a mean over directions, for the perfect lattice as it is at 0 K, whether or not that survives to this temperature.", "The force constants were fitted to the forces in 142 randomly displaced supercells, with Born charges found by perturbation theory with r²SCAN.", "The strongest bonds set the cubic forces' share, which says little of a loosely held atom.", "The carriers' medians are weighted by the heat that each mode carries, and that of the free path needn't be the product of the other two. These medians follow whichever modes still carry the heat, so more scattering can raise them.", "The carriers' speed along a direction is only its part that way, and the figures that name no direction are of the mean.", "Branches are counted from the lowest at each wavevector.", "The phonons' mesh has 1,089 wavevectors, and a listed mode's share of the heat is that of all its equivalent wavevectors together. The modes nearest Γ also stand for the longer waves that the mesh misses, so their shares, and those of the lowest frequencies, depend on the mesh.", "Tunnelling between branches is in the conductivity, and is left out of the shares of the heat and of the medians.", "An element's sites are numbered in the order in which the structure lists them.", "Wavevectors q are in the reciprocal axes of the conventional cell.", "The values leave out spin–orbit coupling.", "The remaining notes are on the crystal's structure and ground state.", "r²SCAN puts Cu's and Ag's filled d levels too high, so such a compound's gap is typically 0.8 to 1.5 eV too narrow, and can close."], "caution": "Some of these results are doubtful; see the notes after them.", "values": {"conductivity_W_per_m_K": 1.5, "conductivity_by_axis_W_per_m_K": {"a": 1.9, "b": 1.9, "c": 0.83}, "isotopically_pure_conductivity_W_per_m_K": 1.5, "conductivity_in_100_nm_grains_W_per_m_K": 1.4, "conductivity_by_axis_within_one_100_nm_grain_W_per_m_K": {"a": 1.7, "b": 1.7, "c": 0.72}, "frequency_below_which_heat_is_carried_in_100_nm_grains_cm-1": {"50%": 58, "90%": 311}, "percent_of_heat_by_the_lowest_three_branches_in_100_nm_grains": 55, "lattice_thermal_diffusivity_mm2_per_s": 0.62, "isochoric_heat_capacity_MJ_per_m3_K": 2.46, "heat_carriers": {"median_free_path_nm": 5.3, "median_speed_km_per_s": 2.2, "median_lifetime_ps": 2.5, "percent_of_heat_capacity_that_carries_half_the_heat": 1.8}, "heat_carriers_along_the_best_direction": {"median_speed_km_per_s": 1.8, "median_lifetime_ps": 2.0, "percent_of_heat_capacity_that_carries_half_the_heat": 1.5}, "heat_carriers_along_the_worst_direction": {"median_speed_km_per_s": 2.4, "median_lifetime_ps": 5.0, "percent_of_heat_capacity_that_carries_half_the_heat": 0.17}, "frequency_below_which_heat_is_carried_cm-1": {"50%": 44, "90%": 307}, "percent_of_heat_by_frequency_cm-1": {"0 to 50": 52, "50 to 100": 12, "100 to 150": 11, "150 to 200": 7, "200 to 250": 3, "250 to 300": 4, "300 to 350": 5, "350 to 400": 0, "400 to 450": 1, "over 450": 4}, "percent_of_heat_by_branch": {"1": 17, "2": 26, "3": 18, "4": 1, "5": 1, "6": 1, "7 to 30": 37}, "modes_that_carry_the_most_heat": [{"branch": 3, "at": "q = (1/11, 0, 0)", "equivalent_wavevectors": 6, "frequency_cm-1": 37, "speed_km_per_s": 5.2, "lifetime_ps": 11, "percent_of_heat": 7.3}, {"branch": 2, "at": "q = (1/11, 0, 0)", "equivalent_wavevectors": 6, "frequency_cm-1": 17, "speed_km_per_s": 2.4, "lifetime_ps": 26, "percent_of_heat": 3.8}, {"branch": 2, "at": "q = (1/11, 0, 1/3)", "equivalent_wavevectors": 6, "frequency_cm-1": 24, "speed_km_per_s": 2.8, "lifetime_ps": 13, "percent_of_heat": 2.3}, {"branch": 3, "at": "q = (1/11, 0, 1/3)", "equivalent_wavevectors": 6, "frequency_cm-1": 42, "speed_km_per_s": 4.6, "lifetime_ps": 4.7, "percent_of_heat": 2.2}, {"branch": 2, "at": "q = (0, 1/11, 1/3)", "equivalent_wavevectors": 6, "frequency_cm-1": 24, "speed_km_per_s": 2.6, "lifetime_ps": 15, "percent_of_heat": 2.2}, {"branch": 3, "at": "q = (0, 1/11, 1/3)", "equivalent_wavevectors": 6, "frequency_cm-1": 40, "speed_km_per_s": 4.2, "lifetime_ps": 4.4, "percent_of_heat": 1.8}, {"branch": 2, "at": "q = (1/11, 1/11, 0)", "equivalent_wavevectors": 6, "frequency_cm-1": 29, "speed_km_per_s": 2.4, "lifetime_ps": 14, "percent_of_heat": 1.5}, {"branch": 2, "at": "q = (2/11, −1/11, 1/3)", "equivalent_wavevectors": 6, "frequency_cm-1": 28, "speed_km_per_s": 2.2, "lifetime_ps": 17, "percent_of_heat": 1.5}], "heat_capacity_weighted_anharmonic_linewidth_percent_of_frequency": 4.0, "cubic_forces_at_classical_thermal_displacements_percent_of_harmonic": 15, "four_phonon_percent_of_heat_carrying_phonons_scattering": 14, "tunnelling_percent_of_conductivity": 17}, "structure": {"cell": {"a": 5.242, "c": 16.59}, "sites": [["Ag", "3a", 0, 0, 0], ["Ag", "3a", 0, 0, 0.2819], ["Ti", "3a", 0, 0, 0.4804], ["Te", "3a", 0, 0, 0.7997], ["O", "9b", 0.0032, 0.3928, 0.0721], ["O", "9b", 0.0588, 0.7121, 0.5368]], "relaxed_in": "r²SCAN", "starting_structure": "a calculated one, made by putting other elements into a structure from the Materials Project or the Crystallography Open Database and relaxing it with the learned potential PET-OMat"}, "ground_state": {"method": "r²SCAN", "program": "dft", "energy_above_hull_meV_per_atom": 0, "magnetic_order": "none"}, "notes_on_the_results": {"notes": ["The conductivity would be 15% higher without four-phonon scattering, and 4% lower in the relaxation-time approximation.", "Our own correction for the longest sound waves, which phono3py's mesh samples poorly, gives 8% of the conductivity.", "The grains' walls are taken to scatter every phonon. The conductivity in grains includes 0.26 W/(m K) of tunnelling, which was calculated again with the walls' scattering added to the modes' widths. The values by axis within one grain include tunnelling.", "Tunnelling isn't calculated again for the mean values without four-phonon scattering and with one isotope of each element, but is held at 0.26 W/(m K).", "By the fitted force constants, the lowest optical mode at Γ is 77 cm⁻¹, moving the atoms mostly perpendicular to c, with 96% of its kinetic energy on Ag (66% on Ag2 and 30% on Ag1); and the lowest mode of the waves that double the cell, at q = (0, 0, 3/2), is 9 cm⁻¹, moving the atoms mostly perpendicular to c, with 34% of its kinetic energy on Te, 28% on Ag (17% on Ag1 and 11% on Ag2), 25% on O (13% on O2 and 12% on O1) and 13% on Ti. Under 40 cm⁻¹ the fit can be off by tens of cm⁻¹, and can hide a weak instability. A mode can be low because its atoms are heavy, so these shares needn't show which atom is held most loosely.", "In its harmonic spectrum, by frozen waves, a mode at Γ or on the zone's boundary is too soft, beside the calculation's noise, to be sure of its frequency or that it's real."]}, "run_times": {"this_property": ["Drawing of randomly displaced supercells: 2 s on 4 vCPUs (AMD EPYC).", "r²SCAN single point, 78 runs: from 13 s (30 atoms, 12 k-points) to 31 s (40 atoms, 12 k-points) on 4 vCPUs (AMD EPYC), summing to 30 min.", "r²SCAN single point, 68 runs: from 8 s (40 atoms, 16 k-points) to 21 s (50 atoms, 16 k-points) on 16 vCPUs, summing to 13 min.", "r²SCAN DFPT permittivity and Born charges with their ground state (10 atoms, 196 k-points, further k-points of its own for the field's response): 52 s on 16 vCPUs (AMD EPYC).", "phono3py and FourPhonon, phonon Boltzmann transport with three-phonon scattering and randomly sampled four-phonon processes, after a fit of force constants to given forces (10 atoms, 1,089 three-phonon q-points): 5.1 min on 16 vCPUs (AMD EPYC).", "Together these used 7.1 vCPU-hours."]}}